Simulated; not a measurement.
{"formula": "CsLiZn2H6", "space_group": "C2/c", "property": "orbital make-up of the electronic states", "method": {"name": "r²SCAN, with Löwdin's projections of the states", "program": "our DFT code", "known_error": "In our tests on 61 crystals, our DFT code and VASP agreed within 0.05 eV on a centre and 1 point on a share nine times in ten, but another choice of orbitals often changes a share by 10 to 60% of itself, and typically moves a centre by 0.1 eV, or by 0.3 for an early metal's d and 0.7 for a metal's p."}, "notes": ["Our DFT code projects the states on free atoms' orbitals, made orthogonal by Löwdin's method, and our own script averages over energy, so counts and shares are approximate.", "A shell's centre is the mean energy of the middle 80% of its filled states, over all its element's atoms, and its marks are the means around their 10% and 90% points. Its count includes its share of the bonds, so a formally empty shell has one too.", "In our tests against measurement (in arXiv:1505.05245 and arXiv:2007.11150), r²SCAN put the d states of Zn and Cd 1.6 to 3.2 eV too high.", "Energies are from the valence-band top, and states are counted down to −12 eV, or −17 for Cs 5p and Zn 3d. A shell may have gaps between its marks, so its centre is a mean and needn't be a level. Weight in a distant band can pull a mark far out, and the centre too.", "The shares of the highest filled and the lowest empty state are means over any states that are degenerate with them. Those within 0.3 eV can differ, since a flatter band nearby can outweigh that state.", "The empty d shell of Cs isn't projected on, so the other atoms' shares take in part of that weight.", "These states are calculated without spin–orbit coupling, which would split Cs 5p.", "The remaining notes are on the crystal's structure and ground state.", "The gap in r²SCAN is typically 20 to 30% too narrow, by our tests."], "caution": "Some of these results are doubtful; see the notes after them.", "structure": {"cell": {"a": 9.942, "b": 13.39, "c": 5.11, "beta": 100.82}, "sites": [["Cs", "4e", 0, 0.205, 0.25], ["Li", "4e", 0, 0.5148, 0.25], ["Zn", "8f", 0.2472, 0.4319, 0.1185], ["H", "8f", 0.079, 0.4224, 0.057], ["H", "8f", 0.175, 0.1684, 0.7918], ["H", "8f", 0.2099, 0.0292, 0.1718]], "relaxed_in": "r²SCAN", "starting_structure": "a calculated one from the Alexandria database"}, "values": {"filled_shells": {"Cs 5p": {"electrons_per_atom": 6.0, "centre_eV": -7.18, "lower_mark_eV": -7.3, "upper_mark_eV": -6.7}, "Zn 3d": {"electrons_per_atom": 10.0, "centre_eV": -5.28, "lower_mark_eV": -5.9, "upper_mark_eV": -4.3}, "H 1s": {"electrons_per_atom": 1.6, "centre_eV": -2.08, "lower_mark_eV": -5.8, "upper_mark_eV": -0.5}}, "shares_within_0.3_eV_of_the_valence_band_top_percent": {"H 1s": 84, "Zn 3d": 8, "the rest": 8}, "shares_within_0.3_eV_of_the_conduction_band_bottom_percent": {"H 1s": 4, "the rest": 95}, "shares_of_the_highest_filled_state_percent": {"H 1s": 85, "Zn 3d": 8, "the rest": 7}, "shares_of_the_lowest_empty_state_percent": {"H 1s": 1, "the rest": 99}}, "ground_state": {"method": "r²SCAN", "program": "our DFT code", "energy_above_hull_meV_per_atom": 14, "magnetic_order": "none"}, "notes_on_the_results": {"notes": ["The highest energy at which Cs 5p holds most of the states is −7.01 eV, and the next band begins 0.80 eV above that.", "The rest of the states lies in shells that aren't named, such as most elements' outer s, or in no orbital, as between the atoms. At the conduction-band bottom it is so large that the named shells are a poor description. Most metals' empty p shells aren't projected on, so their neighbours' counts and shares take in part of that weight."]}, "run_times": {"this_property": ["Our DFT code, r²SCAN single point with density of states (20 atoms, 80 k-points, 539-point k-mesh for the density of states): 46 s on 16 vCPUs (Intel Xeon)."]}}